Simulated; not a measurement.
{"formula": "CsSnBr3", "space_group": "Pm-3m", "property": "lattice thermal conductivity", "of": {"temperature_K": 300}, "method": {"name": "harmonic phonons by finite displacements in r²SCAN+rVV10", "program": "Our DFT code for the forces and phonopy 4.13 for the interpolation, with our own scripts for the force constants and sums", "known_error": "In our tests of r²SCAN, 11 of 136 crystals with a measured structure had an imaginary mode, and in 7 crystals whose lowest mode was at 20i to 73i cm⁻¹, VASP's lay within 9 cm⁻¹ of it."}, "notes": ["The values leave out spin–orbit coupling.", "The remaining notes are on the crystal's structure and ground state.", "A real form can lie above another if it is made at high pressure or temperature. DFT can also misrank two forms, as r²SCAN puts rutile above anatase, and hcp Co above bcc.", "The ground state's two gaps alone don't show whether spin–orbit coupling has inverted the bands.", "With spin–orbit coupling a gap in r²SCAN+rVV10 is usually too narrow, unless the bands are inverted, so it needn't be nearer the real one than the gap without."], "caution": "Some of these results are doubtful; see the notes after them.", "structure": {"cell": {"a": 5.773}, "sites": [["Cs", "1a", 0, 0, 0], ["Sn", "1b", 0.5, 0.5, 0.5], ["Br", "3c", 0, 0.5, 0.5]], "relaxed_in": "r²SCAN+rVV10", "starting_structure": "a calculated one from the Materials Project"}, "values": {"conductivity_W_per_m_K": null}, "ground_state": {"method": "r²SCAN+rVV10", "program": "our DFT code", "energy_above_hull_meV_per_atom": 6, "magnetic_order": "none"}, "notes_on_the_results": {"notes": ["No conductivity was calculated, since the Boltzmann equation needs every phonon to be real.", "There are imaginary modes at 2 of the 5 wavevectors that were calculated. The lowest calculated mode is 23i cm⁻¹ at R. It has 100% of its kinetic energy on Br. Br moves furthest. So the crystal would probably distort at 0 K, unless zero-point motion prevents it. Heat can make such a structure stable, which harmonic phonons can't show.", "The remaining notes are on the crystal's structure and ground state.", "Another structure of this formula, one from the Materials Project in space group Pnma, lies 6 meV per atom below the crystal.", "In r²SCAN+rVV10, a gap as narrow as this crystal's is often half the real one, or less."]}, "run_times": {"this_property": ["Our DFT code, r²SCAN+rVV10 single point, 4 runs: from 5 s (5 atoms, 432 k-points) to 1.7 min (20 atoms, 108 k-points) on 4 vCPUs, summing to 3.9 min.", "Our DFT code, r²SCAN+rVV10 single point, 4 runs: from 8 s (5 atoms, 432 k-points) to 23 s (10 atoms, 216 k-points) on 16 vCPUs, summing to 58 s.", "Our DFT code, r²SCAN+rVV10 single point, 4 runs: from 3 s (10 atoms, 216 k-points) to 4 s (20 atoms, 108 k-points) on one H100 GPU, summing to 13 s.", "Our DFT code, r²SCAN DFPT permittivity and Born charges with their ground state (5 atoms, 256 k-points, further k-points of its own for the field's response): 43 s on 4 vCPUs (AMD EPYC 9R45).", "phonopy, phonon spectrum and thermal properties from given force constants (5 atoms): 2 s on 4 vCPUs (AMD EPYC).", "phonopy, phonon density of states from given force constants (5 atoms): 2 s on 4 vCPUs (AMD EPYC).", "Together these used 34 vCPU-minutes and 13 s of an H100."]}}